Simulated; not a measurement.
{"formula": "NiIrF6", "space_group": "P-31c", "property": "magnetic ordering temperature, exchange couplings and magnons", "method": {"name": "r²SCAN+U (U = 2.4 eV on Ni) fit to collinear orders' energies, with a classical Monte Carlo", "program": "The DFT code and UppASD 6.0.2", "known_error": "On oxides and fluorides with a U it was mostly too low, and came within a quarter of the measured ordering temperature for 7 of 9 in our first test but only 1 of 11 in a second, where it gave 0.1 to 2 times the measured one, and it was far too high for a ferromagnetic iodide."}, "notes": ["The couplings are from the energies of collinear orders, with the relaxed crystal held. 17 runs were made, in cells of up to 32 atoms. The k-meshes have 54 to 144 points.", "The magnons are from linear spin-wave theory without anisotropy.", "The Curie–Weiss temperature is much rougher than an ordering temperature, and can have the wrong sign where couplings compete.", "A coupling's neighbours are the number of such pairs that an atom of its first site has, on average.", "With a U the couplings and magnons may still be too strong. Classical spins order too low, which can hide that in the temperature.", "The values leave out spin–orbit coupling.", "The remaining notes are on the crystal's structure and ground state.", "The ground state's two gaps alone don't show whether spin–orbit coupling has inverted the bands.", "With spin–orbit coupling a gap in r²SCAN+U is usually too narrow, unless the bands are inverted, so it needn't be nearer the real one than the gap without.", "The magnetic orders were compared without spin–orbit coupling, which is strong on Ir, and can change which is lowest.", "r²SCAN+U can choose the wrong magnetic order, or give one to a crystal that really has none."], "caution": "The crystal's structure or ground state is in some doubt; see the notes after the results.", "structure": {"cell": {"a": 4.877, "c": 9.209}, "sites": [["Ni", "2c", "1/3", "2/3", 0.25], ["Ir", "2b", 0, 0, 0], ["F", "12i", 0.0053, 0.3258, 0.124]], "relaxed_in": "r²SCAN+U (U = 2.4 eV on Ni)", "starting_structure": "a calculated one from the Alexandria database"}, "values": {"curie_temperature_K": 41, "mean_field_temperature_K": 53, "curie_weiss_temperature_K": 48, "model_keeps_the_order": true, "magnon_bandwidth_meV": 38, "spin_wave_stiffness_meV_Å2": 51, "exchange_stiffness_pJ_per_m": 0.64, "mean_spins_with_what_they_induce_μB": {"Ni": 2.0, "Ir": 1.0}, "chief_couplings": [{"pair": "Ni–Ir", "distance_Å": 3.64, "neighbours": 6, "J_meV": 2.1}, {"pair": "Ni–Ir", "distance_Å": 6.08, "neighbours": 6, "J_meV": 0.0}, {"pair": "Ir–Ir", "distance_Å": 4.6, "neighbours": 2, "J_meV": -0.71}, {"pair": "Ir–Ir", "distance_Å": 4.88, "neighbours": 6, "J_meV": 0.05}, {"pair": "Ir–Ir", "distance_Å": 6.71, "neighbours": 6, "J_meV": 0.02}, {"pair": "Ni–Ni", "distance_Å": 4.88, "neighbours": 6, "J_meV": 0.04}, {"pair": "Ni–Ni", "distance_Å": 5.4, "neighbours": 6, "J_meV": 0.08}, {"pair": "Ni–Ni", "distance_Å": 7.27, "neighbours": 6, "J_meV": 0.39}]}, "ground_state": {"method": "r²SCAN+U", "program": "dft", "energy_above_hull_meV_per_atom": 9, "magnetic_order": "ferromagnetic"}, "notes_on_the_results": {"notes": ["They are fitted to E = −Σ J e·e over pairs of unit vectors, so a positive J favours parallel spins. There are 9 couplings, out to 7.5 Å, which take in those of longer bonds. Of the couplings, 1 is too small to tell from none, and taken as none. The fit has no separate term for one bond within that reach, at 6.71 Å, so its coupling is either missing or taken in by others. The fit misses the energies by 0.01 meV per spin, where those energies span 13 meV per spin.", "All of one atom's couplings add up to: Ni +15.6, Ir +11.5 meV.", "In the model this order is stable against every small turn, so no spiral, canting or other order lies lower.", "With the same couplings, quantum spins that all had one S would have mean-field and Curie–Weiss temperatures (S + 1)/S times as large as these classical ones. But the model's moments differ in size, and if the real spins do too, no such factor holds.", "The remaining notes are on the crystal's structure and ground state.", "The crystal lies 9 meV per atom above another structure of this formula, one built by analogy with a form of NiRhF₆, in space group R-3.", "The crystal has moments on Ir, which has no U, and in our tests on such compounds the gap in r²SCAN+U was typically a third of HSE06's."]}, "run_times": {"this_property": ["r²SCAN+U single point, 14 runs (spin-polarised): from 8 s (16 atoms, 144 k-points) to 30 s (32 atoms, 54 k-points) on 16 vCPUs, summing to 4.7 min.", "r²SCAN+U single point, 3 runs (16 atoms, 144 k-points, spin-polarised): 15 to 20 s each on 4 vCPUs (AMD EPYC), summing to 50 s.", "UppASD, classical Heisenberg Monte Carlo temperature scan with the model's ground state and spin waves (4 spins and 56 couplings per cell, supercells of some thousands of spins): 23 s on 16 vCPUs (AMD EPYC).", "Together these used 84 vCPU-minutes."]}}